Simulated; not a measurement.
{"formula": "CoCr2O4", "space_group": "Fd-3m", "property": "relaxed structure and ground state", "method": {"name": "r²SCAN0", "program": "dft", "in_general": "The crystal is relaxed with density functional theory in a plane-wave PAW code, using r²SCAN0, a hybrid of r²SCAN with a quarter of exact exchange, with spin. DFT starts from a learned potential's guess (PET-MAD or PET-OMat) where that lies near the starting structure, and from the starting structure too where the guess goes far. A few collinear magnetic orders are tried wherever a moment survives, and the relaxation keeps the starting symmetry unless such an order lowers it. All this is at 0 K, for perfectly ordered crystals, without zero-point energy, spin–orbit coupling, a Hubbard U or long-range dispersion forces. Here r²SCAN relaxes each crystal first and searches its magnetic orders. r²SCAN0 then relaxes it again on a coarser k-mesh, and its energy is corrected to the usual mesh by the change that r²SCAN shows between the two. In HSE06, where we tested it, that leaves an error of about 2 meV per atom in an insulator, and up to 20 in a metal. Where both functionals give a crystal no moments and a gap of over 0.15 eV, and r²SCAN shows that the coarser mesh displaces its structure, that is corrected in the same way.", "caveats": ["The hcp Co that was compared keeps the crystal's symmetry. In our tests in HSE06, a state of its d orbitals with lower symmetry lay up to 0.11 eV per atom below that, though still above fcc Co."]}, "notes": ["The hcp Co that was compared keeps the crystal's symmetry. In our tests in HSE06, a state of its d orbitals with lower symmetry lay up to 0.11 eV per atom below that, though still above fcc Co."], "values": {"volume_Å3_per_atom": 10.23, "density_g_per_cm3": 5.26, "formation_energy_eV_per_atom": -2.469, "band_gap_eV": 5.32, "least_direct_gap_eV": 5.33, "magnetic_order": "ferrimagnetic", "net_spin_moment_μB_per_formula_unit": 3.0, "largest_atomic_spin_moment_μB": 2.54}, "structure": {"origin_choice": 2, "cell": {"a": 8.305}, "sites": [["Co", "8a", 0.125, 0.125, 0.125], ["Cr", "16d", 0.5, 0.5, 0.5], ["O", "32e", 0.2621, 0.2621, 0.2621]], "relaxed_in": "r²SCAN0", "starting_structure": "a measured one from the Crystallography Open Database", "before_relaxation": {"space_group": "Fd-3m", "origin_choice": 2, "cell": {"a": 8.335}, "sites": [["Co", "8a", 0.125, 0.125, 0.125], ["Cr", "16d", 0.5, 0.5, 0.5], ["O", "32e", 0.261, 0.261, 0.261]]}}, "measured": ["Measured at an unlisted temperature: a = 8.335 Å (Polyhedron, 1986; COD 9013147). The relaxed volume is 1.1% smaller. In the measured cell, the relaxed fractional coordinates put every atom within 0.02 Å of its measured place."], "notes_on_the_results": {"notes": ["Relaxed CoCr₂O₄: space group Fd-3m, 14 atoms in the primitive cell, 10.23 Å³ per atom, 5.26 g/cm³", "Neighbours: Co has 4 O at 1.97 Å [CoO₄ tetrahedron]. Cr has 6 O at 1.98 Å [CrO₆ octahedron, angles 84 to 96°]. O has 1 Co at 1.97 Å and 3 Cr at 1.98 Å. The shortest Cr–Cr distance is 2.94 Å, Co–Cr 3.44 Å and Co–Co 3.60 Å.", "Formation energy: −2.469 eV per atom, from hcp Co (space group P6_3/mmc, antiferromagnetic in the lowest state that our search found in r²SCAN0, unlike the real metal), antiferromagnetic bcc Cr (space group Im-3m) and O₂ molecules.", "Magnetism: ferrimagnetic, with a net moment of 3.00 μB per formula unit (μ₀M = 0.488 T). Spins are parallel out to 2.94 Å, and opposed in all of the Co–Cr pairs at 3.44 Å and in none of the Co–Co pairs at 3.60 Å. The moments within atomic spheres, whose radii are about 0.4 of each atom's shortest bond and so grow with it, are Co −2.54, Cr 2.47 μB. r²SCAN searched the magnetic orders from 11 collinear starts, and its best with opposed spins was then relaxed in r²SCAN0, as were parallel spins. In r²SCAN0 it lies 40 meV per Co or Cr atom below them. In r²SCAN itself, the best order with opposed spins lies 83 meV per Co or Cr atom below parallel spins.", "r²SCAN had relaxed the crystal to 10.26 Å³ per atom.", "Band gap (r²SCAN0): 5.32 eV, indirect, from a point near k = (0.81, 0.33, 0.05) to a point near k = (0.9, 0, 0). At their nearest, the two edges' k-points lie 0.26 Å⁻¹ apart. Both edges belong to the majority spin. The least direct gap within one spin is 5.33 eV, at a point near k = (0.9, 0, 0). On this structure r²SCAN's gap is 1.70 eV, and its least direct gap within one spin is 1.72 eV. Here k is in the reciprocal axes of the conventional cell."]}, "run_times": {"this_calculation": ["r²SCAN single point, 17 runs: from 9 s (14 atoms, 4×4×4 k-mesh, light settings) to 39 s (14 atoms, 4×4×4 k-mesh, spin-polarised, light settings) on 4 vCPUs, summing to 4.8 min.", "r²SCAN single point (28 atoms, 32 k-points, spin-polarised, light settings): 17 s on 16 vCPUs (Intel Xeon).", "r²SCAN relaxation, 3 runs (14 atoms, 4×4×4 k-mesh, spin-polarised): from 45 s (5 steps) to 68 s (4 steps) on 4 vCPUs, summing to 2.6 min.", "r²SCAN0 single point, 4 runs (14 atoms, 4×4×4 k-mesh, spin-polarised): 35 s to 2.9 min each on 16 vCPUs, summing to 7.3 min.", "PBEsol+U single point, 4 runs (14 atoms, 16 k-points, spin-polarised): 4 to 10 s each on 4 vCPUs, summing to 24 s.", "PBEsol+U search for the lowest filling of the orbitals, 2 runs (14 atoms, 16 k-points, spin-polarised, light settings): 10 to 21 s each on 4 vCPUs.", "r²SCAN0 relaxation, 2 runs (14 atoms, 4×4×4 k-mesh, spin-polarised, 4 steps): 1.9 to 2.4 min each on 16 vCPUs.", "r²SCAN single point with band energies (14 atoms, 7×7×7 k-mesh, bands at 34 k-points, spin-polarised): 7 s on 16 vCPUs (AMD EPYC).", "r²SCAN single point with band energies, 2 runs (14 atoms, 7×7×7 k-mesh, spin-polarised): 16 s (bands at 6 k-points) and 20 s (bands at 20 k-points) on 4 vCPUs (AMD EPYC).", "r²SCAN0 single point with band energies (14 atoms, 4×4×4 k-mesh, bands at 2 k-points, spin-polarised): 43 s on 16 vCPUs (AMD EPYC).", "Together these used 4.0 vCPU-hours."]}}